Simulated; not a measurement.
{"formula": "K2ErBiSe4", "space_group": "P2/m", "property": "orbital make-up of the electronic states", "method": {"name": "r²SCAN+rVV10, with Löwdin's projections of the states", "program": "our DFT code", "known_error": "In our tests on 61 crystals, our DFT code and VASP agreed within 0.05 eV on a centre and 1 point on a share nine times in ten, but another choice of orbitals often changes a share by 10 to 60% of itself, and typically moves a centre by 0.1 eV, or by 0.3 for an early metal's d and 0.7 for a metal's p."}, "notes": ["Our DFT code projects the states on free atoms' orbitals, made orthogonal by Löwdin's method, and our own script averages over energy, so counts and shares are approximate.", "A shell's centre is the mean energy of the middle 80% of its filled states, over all its element's atoms, and its marks are the means around their 10% and 90% points. Its count includes its share of the bonds, so a formally empty shell has one too.", "Energies are from the valence-band top, and states are counted down to −17 eV. A shell may have gaps between its marks, so its centre is a mean and needn't be a level. Weight in a distant band can pull a mark far out, and the centre too.", "The shares of the highest filled and the lowest empty state are means over any states that are degenerate with them. Those within 0.3 eV can differ, since a flatter band nearby can outweigh that state.", "The rest of the states lies in shells that aren't named, such as most elements' outer s, or in no orbital, as between the atoms. Most metals' empty p shells aren't projected on, so their neighbours' counts and shares take in part of that weight.", "The d shell of Er is wide enough to take in part of the neighbours' states, so its weight in the filled states can be too high.", "These states are calculated without spin–orbit coupling, which would split Bi 6p and Se 4p.", "The remaining notes are on the crystal's structure and ground state.", "Er is calculated as trivalent, with its 4f electrons held in the core, so their moment and levels are left out. Its PAW file is pslibrary's, regenerated with an added f projector that was set by agreement with VASP.", "Without spin–orbit coupling, the gap in r²SCAN+rVV10 of a compound of Pb, Bi or Po can be far wider than the real one, as it is in PbTe and Bi₂Te₃.", "With spin–orbit coupling a gap in r²SCAN+rVV10 is usually too narrow, so it needn't be nearer the real one than the gap without.", "The ground state's values with spin–orbit coupling are our DFT code's without it, plus the changes that VASP finds in r²SCAN, since our DFT code can't add it with our PAW files that hold 4f electrons in the core."], "caution": "The crystal's structure or ground state is in some doubt; see the notes after the results.", "structure": {"cell": {"a": 7.31, "b": 4.189, "c": 7.933, "beta": 107.6}, "sites": [["K", "1a", 0, 0, 0], ["K", "1e", 0.5, 0.5, 0], ["Er", "1f", 0, 0.5, 0.5], ["Bi", "1g", 0.5, 0, 0.5], ["Se", "2m", 0.2275, 0, 0.7074], ["Se", "2n", 0.2534, 0.5, 0.2876]], "relaxed_in": "r²SCAN+rVV10", "starting_structure": "a calculated one from the Alexandria database"}, "values": {"filled_shells": {"K 3p": {"electrons_per_atom": 6.0, "centre_eV": -13.29, "lower_mark_eV": -13.4, "upper_mark_eV": -13.0}, "Er 5d": {"electrons_per_atom": 1.8, "centre_eV": null, "lower_mark_eV": null, "upper_mark_eV": -0.9}, "Bi 6s": {"electrons_per_atom": 2.0, "centre_eV": -9.73, "lower_mark_eV": -12.9, "upper_mark_eV": -2.8}, "Bi 6p": {"electrons_per_atom": 2.2, "centre_eV": null, "lower_mark_eV": null, "upper_mark_eV": -2.0}, "Se 4p": {"electrons_per_atom": 4.9, "centre_eV": -1.63, "lower_mark_eV": -3.3, "upper_mark_eV": -0.5}}, "shares_within_0.3_eV_of_the_valence_band_top_percent": {"Se 4p": 81, "Bi 6s": 11, "Er 5d": 4, "Bi 6p": 1, "the rest": 2}, "shares_within_0.3_eV_of_the_conduction_band_bottom_percent": {"Bi 6p": 58, "Se 4p": 19, "Er 5d": 1, "the rest": 22}, "shares_of_the_highest_filled_state_percent": {"Se 4p": 85, "Bi 6s": 13, "the rest": 3}, "shares_of_the_lowest_empty_state_percent": {"Bi 6p": 59, "Se 4p": 16, "the rest": 25}}, "ground_state": {"method": "r²SCAN+rVV10", "program": "our DFT code", "energy_above_hull_meV_per_atom": 2, "magnetic_order_without_4f_moments": "none"}, "notes_on_the_results": {"notes": ["Part of Er 5d lies far down, among the s bands, which pull its lower mark down to −11.7 eV, and can pull its centre too, which comes out at −2.94 eV, so neither is given as a value.", "Part of Bi 6p lies far down, among the s bands, which pull its lower mark down to −10.2 eV, and can pull its centre too, which comes out at −3.61 eV, so neither is given as a value.", "The highest energy at which K 3p holds most of the states is −13.08 eV, with no empty range between that and the next filled states.", "The remaining notes are on the crystal's structure and ground state.", "The ground state's band edges weren't searched for again with spin–orbit coupling, so its gap with that may be too wide."]}, "run_times": {"this_property": ["Our DFT code, r²SCAN+rVV10 single point with density of states (8 atoms, 96 k-points, 832-point k-mesh for the density of states): 34 s on 16 vCPUs (Intel Xeon)."]}}